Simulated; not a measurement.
{"formula": "BaZrWO6", "space_group": "P-31c", "property": "Bader charges", "method": {"name": "r²SCAN, with Bader's analysis of the density", "program": "our DFT code", "known_error": "In our tests on over 100 crystals, our DFT code's and VASP's mean charges of an element differed by 0.01 e in the median, and by about 0.3 e at most, in perchlorates, where our DFT code's match a calculation with all the electrons."}, "notes": ["A Bader charge is not an oxidation state: in a salt it's usually smaller, and in an alloy it also counts how the atoms share the space.", "Our own script averages the atoms' charges, and gives any maximum of the density on a bond between two like atoms of a non-metal or metalloid to those atoms.", "The values leave out spin–orbit coupling.", "The remaining notes are on the crystal's structure and ground state.", "In a wide-gap oxide of Ti, V, Nb, Ta, Mo or W, the gap in r²SCAN is typically 0 to 15% below the measured edge of absorption, by our tests."], "structure": {"cell": {"a": 5.416, "c": 11.268}, "sites": [["Ba", "2b", 0, 0, 0], ["Zr", "2c", "1/3", "2/3", 0.25], ["W", "2d", "2/3", "1/3", 0.25], ["O", "12i", 0.0226, 0.4018, 0.6517]], "relaxed_in": "r²SCAN", "starting_structure": "a calculated one from the Alexandria database"}, "values": {"mean_charges_e": {"Ba": 1.72, "Zr": 2.66, "W": 3.14, "O": -1.25}, "mean_basin_volumes_Å3": {"Ba": 26.0, "Zr": 10.2, "W": 8.7, "O": 16.4}}, "ground_state": {"method": "r²SCAN", "program": "our DFT code", "energy_above_hull_meV_per_atom": 91, "magnetic_order": "none"}, "run_times": {"this_property": ["Our DFT code, r²SCAN single point with Bader charges (18 atoms, 196 k-points): 26 s on 4 vCPUs (AMD EPYC)."]}}